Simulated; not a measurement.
{"series": "Capture at the (+1/0) level of Al_Si in silicon, alone and with a neighbouring defect", "what_changes": "the neighbour", "about": "These values are gathered from the members' own records, and the series may have further members that aren't given here. A pair of members is compared in the methods that have both. The methods disagree on it if two put it in opposite orders, each by more than any stated margin, and it's otherwise too close to tell if one is within that margin. Signs are counted likewise. A percentage is null where the mean size is within the margin. Agreement between methods doesn't show that they're right.", "quantities": [{"quantity": "the level above the valence band, in eV", "methods_and_checks": ["DFT, in supercells of 120 to 224 sites, with the screened hybrid HSE06, r²SCAN with 1/ε∞ of exact exchange (DD-r²SCAN), the middle-range hybrid HISS and plain r²SCAN. Each has its own band edges and its own curves, along the line between the two charges' minima. A small v is a vacancy. HSE06's levels passed their lab check, missing 55 measured ones, mostly in Si, Ge and GaN, by 0.13 eV on average (10% of the gap), while HISS's and r²SCAN's failed it. HSE06's differences within a host missed by 0.14 eV, nearly their own mean size, its only three in oxides were about 0.4 eV too shallow, and no gate oxide or silicon nitride was checked."], "members": [{"member": "Al_Si–v_Si", "DD-r²SCAN": 0.18}, {"member": "Al_Si–O_i", "note": "0 is never the stable charge. Its own record has further notes. It's outside the gap in r²SCAN.", "DD-r²SCAN": 0.14, "HISS": 0.43, "r²SCAN": -0.08}, {"member": "Al_Si–S_Si", "note": "Its own record has further notes.", "DD-r²SCAN": 0.81, "HISS": 1.1, "r²SCAN": 0.59}, {"member": "Al_Si–Cr_i", "note": "Its own record has further notes."}, {"member": "Al_Si–Fe_i", "note": "It's outside the gap in r²SCAN.", "DD-r²SCAN": 0.14, "r²SCAN": -0.01}, {"member": "Al_Si–Se_Si", "DD-r²SCAN": 0.86, "HISS": 1.21, "r²SCAN": 0.59}, {"member": "Al_Si–Te_Si", "note": "Its own record has further notes.", "DD-r²SCAN": 1.01, "HISS": 1.35, "r²SCAN": 0.72}, {"member": "Al_Si–Pt_Si", "DD-r²SCAN": 0.32, "HISS": 0.42}, {"member": "Al_Si–Au_Si", "note": "Its own record has further notes.", "DD-r²SCAN": 0.14, "HISS": 0.19, "r²SCAN": 0.06}]}, {"quantity": "the mean of the two charges' relaxation energies, in eV", "methods_and_checks": ["DFT, in supercells of 120 to 224 sites, with the screened hybrid HSE06, r²SCAN with 1/ε∞ of exact exchange (DD-r²SCAN), the middle-range hybrid HISS and plain r²SCAN. Each has its own band edges and its own curves, along the line between the two charges' minima. A small v is a vacancy. These missed their lab check: 20 in HSE06, mostly in GaN, were too large by 0.17 eV on average (53% of their mean), as an offset and not a factor, though changes within a host were good to 28%."], "members": [{"member": "Al_Si–v_Si", "DD-r²SCAN": 0.08}, {"member": "Al_Si–O_i", "note": "0 is never the stable charge. Its own record has further notes. HSE06's, DD-r²SCAN's, HISS's and r²SCAN's rest on an extended curve.", "HISS": 0.95}, {"member": "Al_Si–S_Si", "note": "Its own record has further notes.", "DD-r²SCAN": 0.19}, {"member": "Al_Si–Cr_i", "note": "Its own record has further notes.", "DD-r²SCAN": 0.06, "HISS": 0.08, "r²SCAN": 0.05}, {"member": "Al_Si–Fe_i", "DD-r²SCAN": 0.1, "r²SCAN": 0.08}, {"member": "Al_Si–Se_Si", "DD-r²SCAN": 0.05, "HISS": 0.05, "r²SCAN": 0.04}, {"member": "Al_Si–Te_Si", "note": "Its own record has further notes.", "DD-r²SCAN": 0.03, "HISS": 0.03, "r²SCAN": 0.02}, {"member": "Al_Si–Pt_Si", "r²SCAN": 0.09}, {"member": "Al_Si–Au_Si", "note": "Its own record has further notes.", "DD-r²SCAN": 0.06, "HISS": 0.1, "r²SCAN": 0.02}]}, {"quantity": "the classical barrier to capturing an electron, in eV, where the level is in the gap and the curves give one under 2.5"}, {"quantity": "the classical barrier to capturing a hole, in eV, where the level is in the gap and the curves give one under 2.5", "methods_and_checks": ["DFT, in supercells of 120 to 224 sites, with the screened hybrid HSE06, r²SCAN with 1/ε∞ of exact exchange (DD-r²SCAN), the middle-range hybrid HISS and plain r²SCAN. Each has its own band edges and its own curves, along the line between the two charges' minima. A small v is a vacancy. These missed their lab check: half of 16 in HSE06 were 0.12 to 2.3 eV where the measured activation energy is under 0.09, so a high one doesn't show that the real capture is slow."], "members": [{"member": "Al_Si–v_Si"}, {"member": "Al_Si–O_i", "note": "0 is never the stable charge. Its own record has further notes."}, {"member": "Al_Si–S_Si", "note": "Its own record has further notes. HSE06's is not found, as the level stops moving."}, {"member": "Al_Si–Cr_i", "note": "Its own record has further notes. HSE06's is 0.2 to 0.3, by where the extension begins. r²SCAN's rests on an extended curve. In HSE06 the range of the hole's barrier includes an extension from a point at which two orbitals seem to mix, which tends to be too high.", "r²SCAN": 0.06}, {"member": "Al_Si–Fe_i", "note": "HSE06's, DD-r²SCAN's and HISS's rest on an extended curve.", "DD-r²SCAN": 0.01}, {"member": "Al_Si–Se_Si", "note": "HSE06's is over 2.5."}, {"member": "Al_Si–Te_Si", "note": "Its own record has further notes. HSE06's is over 2.5. r²SCAN's rests on an extended curve."}, {"member": "Al_Si–Pt_Si", "note": "DD-r²SCAN's and HISS's rest on an extended curve.", "r²SCAN": 0.04}, {"member": "Al_Si–Au_Si", "note": "Its own record has further notes. HSE06's, DD-r²SCAN's, HISS's and r²SCAN's rest on an extended curve.", "DD-r²SCAN": 0.08, "HISS": 0.02, "r²SCAN": 0.02}]}]}